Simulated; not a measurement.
{"formula": "Cu2O(SO4)", "space_group": "C2/m", "property": "relaxed structure and formation energy", "method": {"name": "r²SCAN", "program": "dft", "known_error": "On oxides and halides in our tests, it missed measured formation enthalpies by 0.07 eV per atom and volumes by 1% on average. Its competing phases and elements may have used one too. Put on one zero, their energies agreed within 0.13 meV per atom in nine of ten, but about one magnetic run in fifty ended in another state."}, "notes": ["A learned potential took the relaxation's first steps, and DFT finished it. No distortion of lower symmetry was looked for, except any that an order of spins or orbitals brings, so the crystal may be unstable against one.", "The hull is built from a list of measured and predicted phases of these elements, in the same method. Most of those were relaxed by a learned potential and then loosely by DFT, which in a few left the potential's cell as it was.", "In our tests the cohesive energies of 22 transition metals missed by 0.4 eV per atom on average, and a compound carries its elements' errors in proportion.", "A label such as Cu1 counts that element's sites, in the structure's order.", "The formation energy is relative to fcc Cu, orthorhombic S₈ and O₂ molecules.", "Our list of phases has no other structure of this formula, so none was compared.", "Its gap is called direct or indirect in the zone of the magnetic cell, which is twice as large as the crystal's primitive cell and folds its bands.", "r²SCAN can choose the wrong magnetic order, or give one to a crystal that really has none."], "caution": "Some of these results are doubtful; see the notes after them.", "structure": {"cell": {"a": 9.352, "b": 6.302, "c": 7.67, "beta": 122.55}, "sites": [["Cu", "4e", 0.25, 0.25, 0], ["Cu", "4i", 0.0723, 0, 0.2183], ["S", "4i", 0.4014, 0, 0.6842], ["O", "4i", 0.1505, 0, 0.0214], ["O", "4i", 0.2975, 0, 0.4571], ["O", "4i", 0.3012, 0, 0.7782], ["O", "8j", 0.0137, 0.3076, 0.7494]], "relaxed_in": "r²SCAN", "before_relaxation": {"source": "a measured one from the Crystallography Open Database", "space_group": "C2/m", "cell": {"a": 9.37, "b": 6.319, "c": 7.639, "beta": 122.34}, "sites": [["Cu", "4e", 0.25, 0.25, 0], ["Cu", "4i", 0.0721, 0, 0.2182], ["S", "4i", 0.3976, 0, 0.6843], ["O", "4i", 0.1514, 0, 0.0217], ["O", "4i", 0.2947, 0, 0.4593], ["O", "4i", 0.2962, 0, 0.7768], ["O", "8j", 0.0084, 0.3094, 0.7502]]}}, "values": {"formation_energy_eV_per_atom": -1.09, "energy_above_hull_meV_per_atom": 17, "cohesive_energy_eV_per_atom": 4.21, "band_gap_eV": 1.1, "gap_is_direct": false, "least_direct_gap_eV": 1.12, "density_g_per_cm3": 4.17, "volume_Å3_per_atom": 11.91, "magnetic_order": "antiferromagnetic", "kind_of_order_is_decided_in_this_method": true, "net_moment_μB_per_formula_unit": 0.0, "dimensions_of_bonding": 3, "is_polar": false, "nearest_neighbours_Å": {"S–O": 1.46, "Cu–O": 1.88}, "neighbours": {"Cu1": "6 O (2 at 1.88, 2 at 2.03 and 2 at 2.55 Å) [CuO₆ octahedron, uneven bonds, angles 80 to 100°]", "Cu2": "5 O at 1.90 to 2.16 Å [distorted CuO₅ trigonal bipyramid]", "S": "4 O (1 at 1.46, 1 at 1.47 and 2 at 1.50 Å)", "O1": "4 Cu (2 at 1.88, 1 at 1.90 and 1 at 2.00 Å)", "O2": "1 S at 1.47 Å and 1 Cu at 1.91 Å (S–O–Cu 145°)", "O3": "1 S at 1.46 Å and 2 Cu at 2.55 Å", "O4": "1 S at 1.50 Å and 2 Cu at 2.03 and 2.16 Å"}, "shortest_distances_of_other_pairs_Å": {"Cu–Cu": 2.86}, "lowest_mixture_of_other_formulas": [{"formula": "CuSO4", "space_group": "Pnma", "share_of_atoms": 0.75, "formation_energy_eV_per_atom": -1.219, "structure_is_from": "the Materials Project"}, {"formula": "CuO", "space_group": "C2/c", "share_of_atoms": 0.25, "formation_energy_eV_per_atom": -0.771, "structure_is_from": "the Materials Project"}], "energy_above_that_mixture_meV_per_atom": 17}, "measured": ["Measured at an unlisted temperature: a = 9.370 Å, b = 6.319 Å, c = 7.639 Å and β = 122.34° (Effenberger, Monatshefte für Chemie - Chemical Monthly, 1985; COD 9009694). The relaxed volume is 0.3% smaller. In the measured cell, the relaxed fractional coordinates put every atom within 0.06 Å of its measured place.", "The measured enthalpy of formation is −1.188 eV per atom, at 298 K, by solution calorimetry, taken here to be of the form with space group C2/m (Stuve et al., Bureau of Mines Report of Investigations 8045, 1975).", "The measured magnetic order is ferrimagnetic, in a non-collinear pattern of about 120°, at 1.5 K, by neutron diffraction, on a powder (Favre et al., arXiv:2010.03838, 2020).", "The measured Curie temperature is 20 K, by heat capacity (Favre et al., arXiv:2010.03838, 2020).", "The measured Weiss temperature is −71 K, along a, from the magnetic susceptibility, on a single crystal (Favre et al., arXiv:2010.03838, 2020). In this crystal's measurements, a, b and c should be those of about 9.37, 6.32 and 7.64 Å. They haven't been renamed to suit the calculated cell, which may name its axes otherwise, as may the papers.", "The measured Weiss temperature is −75 K, along b, from the magnetic susceptibility, on a single crystal (Favre et al., arXiv:2010.03838, 2020). In this crystal's measurements, a, b and c should be those of about 9.37, 6.32 and 7.64 Å. They haven't been renamed to suit the calculated cell, which may name its axes otherwise, as may the papers.", "A measured enthalpy of formation is usually for about 298 K, and from the elements in their standard states. It includes zero-point motion and the heat that the compound and its elements take up from 0 K, which a calculated formation energy leaves out.", "A real order can be non-collinear, or repeat over a longer distance than any of the few arrangements that are calculated.", "Measured: density 4.171 g/cm³ (dolerophanite, 298 K, X-ray density, X-ray diffraction).", "Measured: density 4.17 g/cm³ (dolerophanite, specific gravity).", "Measured: formation enthalpy -927.6 kJ/mol (298 K).", "Measured: formation enthalpy -223.8 kcal/mol (single crystal, 298 K).", "Measured on CuS0.5O2.5 (alloy, C2/m): saturation moment per atom 0.0575 μB (along b, 1.5 K, neutron diffraction).", "Measured: volume 11.94 Å³/atom (diffraction)."], "notes_on_the_results": {"notes": ["In a separate calculation of its elastic constants at 0 K, a strain lowered the structure's energy, so it came out mechanically unstable. These values are for it undistorted.", "The relaxed crystal is itself among the listed phases, one from the Materials Project, and the Materials Project or the COD lists a sample in its space group.", "In its magnetic order, a distortion shifts atoms by up to 0.02 Å, which is averaged out in the structure that is given. Before that averaging, Cu1 has 6 O (4 at 1.88 to 2.05 and 2 at 2.53 to 2.56 Å).", "Without a U, the gap in r²SCAN of a compound with moments on an open d shell can be several times too narrow."]}, "run_times": {"relaxation_and_ground_state": ["r²SCAN single point, 2 runs (16 atoms): 8 s (100 k-points, light settings) and 17 s (48 k-points, spin-polarised) on 4 vCPUs.", "r²SCAN single point, 20 runs (spin-polarised): from 8 s (16 atoms, 100 k-points, light settings) to 20 s (32 atoms, 96 k-points) on 16 vCPUs, summing to 4.0 min.", "r²SCAN relaxation, 3 runs (spin-polarised): from 16 s (32 atoms, 24 k-points, 7 steps) to 20 s (16 atoms, 100 k-points, 8 steps) on 16 vCPUs, summing to 53 s.", "r²SCAN single point with band energies, 2 runs (32 atoms, 96 k-points, spin-polarised): 44 s (bands at 47 k-points) and 88 s (bands at 85 k-points) on 16 vCPUs.", "Together these used 1.9 vCPU-hours."]}}